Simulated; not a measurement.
{"formula": "ZnNiVO4", "space_group": "Imma", "property": "a calculation that gave no result", "of": {"calculation": "magnetocrystalline anisotropy", "settings": {"functional": "r2SCAN", "self-consistent": false}}, "method": {"name": "magnetocrystalline anisotropy, for the crystal as relaxed in r²SCAN+U (U = 2.4 eV on Ni and 1 eV on V)", "program": "dft"}, "notes": ["The remaining notes are on the crystal's structure and ground state.", "In our tests on oxides, the gap in r²SCAN with a U missed measured ones by 0.5 eV on average, and was about as often too wide as too narrow.", "r²SCAN+U can choose the wrong magnetic order, or give one to a crystal that really has none."], "structure": {"cell": {"a": 5.912, "b": 5.967, "c": 8.238}, "sites": [["Zn", "4e", 0, 0.25, 0.6306], ["Ni", "4c", 0.25, 0.25, 0.25], ["V", "4a", 0, 0, 0], ["O", "8h", 0, 0.0138, 0.2269], ["O", "8i", 0.2223, 0.25, 0.9986]], "relaxed_in": "r²SCAN+U (U = 2.4 eV on Ni and 1 eV on V)", "starting_structure": "a calculated one from the Alexandria database"}, "ground_state": {"method": "r²SCAN+U", "program": "dft", "energy_above_hull_meV_per_atom": 0, "magnetic_order": "ferromagnetic"}, "notes_on_the_results": {"notes": ["The anisotropy is not settled, since the spins' response to spin–orbit coupling comes out unstable. An unstable response may be the method's fault, or the calculated collinear order may be no minimum."]}, "run_times": {"this_calculation": ["r²SCAN single point with force-theorem magnetic anisotropy, stopped by an error, 3 runs (14 atoms, 4×4×4 k-mesh, spin-polarised): 11 to 85 s each on 16 vCPUs, summing to 2.0 min."]}}